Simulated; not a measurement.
{"formula": "Re2C", "space_group": "P6_3/mmc", "property": "relaxed structure and ground state", "method": {"name": "BEEF-vdW", "program": "VASP 6.6.1", "in_general": "The crystal is relaxed with density functional theory in VASP, a plane-wave PAW code, using BEEF-vdW, a nonlocal van der Waals functional that was trained on molecules, solids and surfaces, with spin. DFT starts from a learned potential's guess (PET-MAD or PET-OMat) where that lies near the starting structure, and from the starting structure too where the guess goes far. A few collinear magnetic orders are tried wherever a moment survives, and the relaxation keeps the starting symmetry unless such an order lowers it. All this is at 0 K, for perfectly ordered crystals, without zero-point energy, spin–orbit coupling or a Hubbard U. VASP gives the energies, forces and stresses, and our own optimiser moves the atoms and the cell, with the stress corrected for the finite cutoff."}, "structure": {"cell": {"a": 2.859, "c": 9.898}, "sites": [["Re", "4f", "1/3", "2/3", 0.6084], ["C", "2c", "1/3", "2/3", 0.25]], "relaxed_in": "BEEF-vdW", "starting_structure": "a calculated one from the Materials Project", "before_relaxation": {"space_group": "P6_3/mmc", "cell": {"a": 2.856, "c": 9.863}, "sites": [["Re", "4f", "1/3", "2/3", 0.6083], ["C", "2c", "1/3", "2/3", 0.25]]}}, "values": {"volume_Å3_per_atom": 11.68, "density_g_per_cm3": 18.22, "formation_energy_eV_per_atom": -0.034, "band_gap_eV": 0.0, "magnetic_order": "none"}, "notes_on_the_results": {"notes": ["Relaxed Re₂C: space group P6_3/mmc, 6 atoms in the primitive cell, 11.68 Å³ per atom, 18.22 g/cm³", "Neighbours: Re has 3 C at 2.17 Å and 10 Re (3 at 2.71, 1 at 2.80 and 6 at 2.86 Å). C has 6 Re at 2.17 Å [CRe₆ trigonal prism].", "Formation energy: −0.034 eV per atom, from hcp Re (space group P6_3/mmc) and graphite (space group P6_3/mmc).", "Magnetism: no moments. No lower state came from starting with parallel spins.", "Band gap (BEEF-vdW): none, so it is a metal. The density of states at the Fermi level, averaged over about 0.1 eV, is 0.24 per eV per atom."]}, "run_times": {"this_calculation": ["VASP, BEEF-vdW single point, 4 runs (6 atoms): from 26 s (98 k-points, spin-polarised, light settings) to 2.0 min (784 k-points) on 16 vCPUs (AMD EPYC), summing to 3.9 min.", "The learned potential PET-OMat, finite-difference Hessian to precondition DFT's relaxation, 2 runs (6 atoms): 9 s each on 4 vCPUs (AMD EPYC).", "VASP, BEEF-vdW relaxation, 2 runs (6 atoms): 83 s (300 k-points, 4 steps) and 2.1 min (784 k-points, 3 steps) on 16 vCPUs (AMD EPYC).", "VASP, BEEF-vdW single point with band energies (6 atoms, 784 k-points, bands at 148 k-points): 57 s on 16 vCPUs (Intel Xeon).", "Together these used 2.2 vCPU-hours."]}}